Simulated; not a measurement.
{"formula": "Ba4NiO6", "space_group": "R-3c", "property": "electronic permittivity and Born charges", "method": {"name": "HSE06 perturbation theory, with the ions held, on the structure from r²SCAN+U (U = 2.4 eV on Ni)", "program": "dft", "known_error": "In our tests of HSE06 on 19 crystals without moments, the electronic permittivity was typically 2% from the measured one, and at worst 35% too low."}, "notes": ["The indices and the reflectance, at normal incidence, hold well below the gap and above the vibrations, and the polarisability is by Clausius and Mossotti's relation. A single permittivity is a mean over directions, and the single index and the reflectance follow from the mean electronic permittivity. The principal indices are listed lowest first, and the birefringence is their spread.", "Tensors have x along a and y in the plane of a and b, and a Born tensor is that of the atom at its site's listed position, with a row for each direction of the field. An element's sites are numbered in the structure's order.", "The structure's stability wasn't tested in HSE06.", "The remaining notes are on the crystal's structure and ground state.", "In a compound of low-spin Fe, Co or Ni without moments, the gap in r²SCAN+U can be too wide as well as too narrow."], "caution": "Some of these results are doubtful; see the notes after them.", "structure": {"cell": {"a": 10.082, "c": 12.657}, "sites": [["Ba", "6a", 0, 0, 0.25], ["Ba", "18e", 0.3706, 0, 0.25], ["Ni", "6b", 0, 0, 0], ["O", "36f", 0.0187, 0.1688, 0.4105]], "relaxed_in": "r²SCAN+U (U = 2.4 eV on Ni)", "starting_structure": "a guess, made by putting other elements into another crystal's structure, and relaxing or resizing it with learned potentials"}, "values": {"electronic_permittivity": 4.66, "refractive_index": 2.16, "principal_refractive_indices": [2.147, 2.147, 2.183], "birefringence": 0.036, "reflectance_below_the_gap": 0.135, "electronic_polarisability_Å3_per_formula_unit": 24.4, "electronic_permittivity_tensor": [[4.61, 0, 0], [0, 4.61, 0], [0, 0, 4.77]], "born_charges_e": [{"site": "Ba1", "mean": 2.8, "tensor": [[1.68, 0, 0], [0, 1.68, 0], [0, 0, 5.05]]}, {"site": "Ba2", "mean": 2.81, "tensor": [[2.51, 0, 0], [0, 3.57, 0.87], [0, 0.74, 2.35]]}, {"site": "Ni", "mean": 2.32, "tensor": [[2.25, 0.07, 0], [-0.07, 2.25, 0], [0, 0, 2.47]]}, {"site": "O", "mean": -2.26, "tensor": [[-1.91, 0.42, -0.31], [0.31, -2.43, 0.55], [-0.24, 0.5, -2.43]]}]}, "ground_state": {"method": "r²SCAN+U", "program": "dft", "energy_above_hull_meV_per_atom": 57, "magnetic_order": "none"}, "notes_on_the_results": {"notes": ["Where the gap without exact exchange is narrow or closed, as it is here, HSE06's electronic permittivity can be far off."]}, "run_times": {"this_property": ["HSE06 single point (22 atoms, 3×3×3 k-mesh): 23 s on 16 vCPUs (AMD EPYC).", "HSE06 DFPT permittivity and Born charges with their ground state (22 atoms, 3×3×3 k-mesh, further k-points of its own for the field's response): 76 s on 32 vCPUs (AMD EPYC).", "Together these used 47 vCPU-minutes."]}}